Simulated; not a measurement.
{"series": "Al(CH2CHCH2)Cl* → AlCl* + CH2CHCH2*, on the clean faces of conductors", "what_changes": "the face", "about": "These values are gathered from the members' own records, and the series may have further members that aren't given here. A pair of members is compared in the methods that have both. The methods disagree on it if two put it in opposite orders, each by more than any stated margin, and it's otherwise too close to tell if one is within that margin. Signs are counted likewise. A percentage is null where the mean size is within the margin. Agreement between methods doesn't show that they're right.", "quantities": [{"quantity": "the reaction's energy, in eV", "methods_and_checks": ["Plane-wave PAW DFT. rev-vdW-DF2 made the structures and vibrations, from starts that learned potentials proposed, and r²SCAN+rVV10, optB88-vdW and RPBE are single points on those structures. optB88-vdW is close kin to rev-vdW-DF2, so their agreement shows little, and RPBE has no dispersion, so it binds large fragments too weakly. A star marks what is adsorbed. Each fragment is alone in its cell on a clean face, where a film that grows is crowded and rough. Energies are electronic, with no zero-point energy unless they say so. Against 9 binding energies of H, O and small molecules on Ru, Rh and Ir, derived from measurements, the mean absolute error was 0.33 eV (29% of the mean size) in rev-vdW-DF2, 0.49 (43%) in r²SCAN+rVV10, 0.33 (29%) in optB88-vdW and 0.29 (25%) in RPBE. In rev-vdW-DF2, all of them were too strong. RPBE's error is mostly that of NH₃ and two alkanes, which it binds too weakly or not at all. In rev-vdW-DF2, 7 differences between them of over 0.2 eV (0.61 on average) were 25% off, and 100% had the right sign. So rev-vdW-DF2 missed our pass mark (0.2 eV and 25%, with differences under 50% off and 85% right in sign). Trends between faces are barely tested. No measured case had a halogen, a precursor or a large ligand, or was on Mo or a compound. In all 26 whole reactions that were checked against tabulated enthalpies (of metal halides, carbonyls and RuO₄), all four methods put the way from the gaseous precursor to the film too far uphill, by a mean 1.6 to 1.9 eV a molecule (47% to 57% of the mean size). Their spread doesn't show this error, and how it's shared among the steps is unknown."], "members": [{"member": "CoAl(110)", "rev-vdW-DF2": -0.25, "r²SCAN+rVV10": -0.21, "optB88-vdW": -0.26, "RPBE": -0.3}, {"member": "IrAl(110)", "rev-vdW-DF2": -0.46, "r²SCAN+rVV10": -0.48, "optB88-vdW": -0.4, "RPBE": -0.51}, {"member": "NiAl(100)", "rev-vdW-DF2": -0.76, "r²SCAN+rVV10": -0.71, "optB88-vdW": -0.82, "RPBE": -0.91}, {"member": "NiAl(110)", "rev-vdW-DF2": 0.23, "r²SCAN+rVV10": 0.13, "optB88-vdW": 0.32, "RPBE": 0.31}, {"member": "Ni₂Al₃(10-11)", "rev-vdW-DF2": -0.35, "r²SCAN+rVV10": -0.26, "optB88-vdW": -0.39, "RPBE": -0.6}, {"member": "RhAl(110)", "rev-vdW-DF2": -0.37, "r²SCAN+rVV10": -0.41, "optB88-vdW": -0.27, "RPBE": -0.32}], "agreement": {"margin": 0.05, "all methods but RPBE": {"on_each_member's_sign": {"agree": 6, "disagree": 0}, "on_each_pair's_order": {"agree": 11, "disagree": 1, "too_close_to_tell": 3}}, "all methods": {"on_each_member's_sign": {"agree": 6, "disagree": 0}, "on_each_pair's_order": {"agree": 11, "disagree": 2, "too_close_to_tell": 2}}, "r²SCAN+rVV10 against rev-vdW-DF2": {"on_each_member's_sign": {"agree": 6, "disagree": 0}, "on_each_pair's_order": {"agree": 13, "disagree": 0, "too_close_to_tell": 2}, "mean_difference": 0.00333, "mean_absolute_difference_as_percent_of_the_mean_size": 14.0, "mean_absolute_difference_in_changes_between_members_as_percent_of_their_mean_size": 22.9}, "optB88-vdW against rev-vdW-DF2": {"on_each_member's_sign": {"agree": 6, "disagree": 0}, "on_each_pair's_order": {"agree": 12, "disagree": 0, "too_close_to_tell": 3}, "mean_difference": 0.0233, "mean_absolute_difference_as_percent_of_the_mean_size": 14.9, "mean_absolute_difference_in_changes_between_members_as_percent_of_their_mean_size": 22.5}, "RPBE against rev-vdW-DF2": {"on_each_member's_sign": {"agree": 6, "disagree": 0}, "on_each_pair's_order": {"agree": 12, "disagree": 1, "too_close_to_tell": 2}, "mean_difference": -0.0617, "mean_absolute_difference_as_percent_of_the_mean_size": 26.0, "mean_absolute_difference_in_changes_between_members_as_percent_of_their_mean_size": 40.2}}}, {"quantity": "the barrier, as the rise from the reactants to the highest of them, the top and the products, in eV", "methods_and_checks": ["Plane-wave PAW DFT. rev-vdW-DF2 made the structures and vibrations, from starts that learned potentials proposed, and r²SCAN+rVV10, optB88-vdW and RPBE are single points on those structures. optB88-vdW is close kin to rev-vdW-DF2, so their agreement shows little, and RPBE has no dispersion, so it binds large fragments too weakly. A star marks what is adsorbed. Each fragment is alone in its cell on a clean face, where a film that grows is crowded and rough. Energies are electronic, with no zero-point energy unless they say so. Against 15 barriers of small molecules on Ru, Rh, Ir and NiAl, derived from measurements (three are those of functionals that match molecular beams, one of them RPBE), the mean absolute error was 0.41 eV (46% of the mean size) in rev-vdW-DF2, 0.50 (55%) in r²SCAN+rVV10, 0.35 (39%) in optB88-vdW and 0.16 (18%) in RPBE. On average rev-vdW-DF2 put the 7 from the gas 0.56 eV (77%) too low, the 5 splittings on the surface 0.29 eV (31%) too low and the 3 recombinations 0.28 eV (22%) too high. In rev-vdW-DF2, 29 differences between them of over 0.2 eV (0.87 on average) were 58% off, and 86% had the right sign. So rev-vdW-DF2 missed our pass mark (0.2 eV and 25%, with differences under 50% off and 85% right in sign). RPBE met it. Trends between faces are barely tested. No measured case had a halogen, a precursor or a large ligand, or was on Mo or a silicide. In all 26 whole reactions that were checked against tabulated enthalpies (of metal halides, carbonyls and RuO₄), all four methods put the way from the gaseous precursor to the film too far uphill, by a mean 1.6 to 1.9 eV a molecule (47% to 57% of the mean size). Their spread doesn't show this error, and how it's shared among the steps is unknown."], "members": [{"member": "CoAl(110)", "rev-vdW-DF2": 0.11, "r²SCAN+rVV10": 0.13, "optB88-vdW": 0.15, "RPBE": 0.19}, {"member": "IrAl(110)", "rev-vdW-DF2": 0.32, "r²SCAN+rVV10": 0.3, "optB88-vdW": 0.36, "RPBE": 0.39}, {"member": "NiAl(100)", "note": "On a rigid slab the saddle has no imaginary mode, so its lowest one is left out of the rates. ", "rev-vdW-DF2": 0.21, "r²SCAN+rVV10": 0.26, "optB88-vdW": 0.23, "RPBE": 0.49}, {"member": "NiAl(110)", "note": "On a rigid slab the saddle has no imaginary mode, so its lowest one is left out of the rates.", "rev-vdW-DF2": 0.37, "r²SCAN+rVV10": 0.2, "optB88-vdW": 0.51, "RPBE": 0.61}, {"member": "Ni₂Al₃(10-11)", "rev-vdW-DF2": 0.76, "r²SCAN+rVV10": 0.83, "optB88-vdW": 0.72, "RPBE": 0.58}, {"member": "RhAl(110)", "rev-vdW-DF2": 0.22, "r²SCAN+rVV10": 0.17, "optB88-vdW": 0.3, "RPBE": 0.36}], "agreement": {"margin": 0.05, "all methods but RPBE": {"on_each_member's_sign": {"agree": 6, "disagree": 0}, "on_each_pair's_order": {"agree": 9, "disagree": 3, "too_close_to_tell": 3}}, "all methods": {"on_each_member's_sign": {"agree": 6, "disagree": 0}, "on_each_pair's_order": {"agree": 7, "disagree": 4, "too_close_to_tell": 4}}, "r²SCAN+rVV10 against rev-vdW-DF2": {"on_each_member's_sign": {"agree": 6, "disagree": 0}, "on_each_pair's_order": {"agree": 9, "disagree": 1, "too_close_to_tell": 5}, "mean_difference": -0.0167, "mean_absolute_difference_as_percent_of_the_mean_size": 19.1, "mean_absolute_difference_in_changes_between_members_as_percent_of_their_mean_size": 40.2}, "optB88-vdW against rev-vdW-DF2": {"on_each_member's_sign": {"agree": 6, "disagree": 0}, "on_each_pair's_order": {"agree": 13, "disagree": 0, "too_close_to_tell": 2}, "mean_difference": 0.0467, "mean_absolute_difference_as_percent_of_the_mean_size": 18.1, "mean_absolute_difference_in_changes_between_members_as_percent_of_their_mean_size": 28.2}, "RPBE against rev-vdW-DF2": {"on_each_member's_sign": {"agree": 6, "disagree": 0}, "on_each_pair's_order": {"agree": 10, "disagree": 1, "too_close_to_tell": 4}, "mean_difference": 0.105, "mean_absolute_difference_as_percent_of_the_mean_size": 49.7, "mean_absolute_difference_in_changes_between_members_as_percent_of_their_mean_size": 74.9}}}]}